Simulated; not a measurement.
{"formula": "NaBr", "space_group": "Fm-3m", "property": "relaxed structure and ground state", "method": {"name": "PBE+D3", "program": "dft", "in_general": "The crystal is relaxed with density functional theory in a plane-wave PAW code, using PBE+D3, with spin. That is PBE, a GGA functional, with the D3(BJ) correction for dispersion forces. DFT starts from a learned potential's guess (PET-MAD or PET-OMat) where that lies near the starting structure, and from the starting structure too where the guess goes far. A few collinear magnetic orders are tried wherever a moment survives, and the relaxation keeps the starting symmetry unless such an order lowers it. All this is at 0 K, for perfectly ordered crystals, without zero-point energy, spin–orbit coupling or a Hubbard U."}, "values": {"volume_Å3_per_atom": 25.64, "density_g_per_cm3": 3.33, "formation_energy_eV_per_atom": -1.631, "band_gap_eV": 4.27, "least_direct_gap_eV": 4.27, "magnetic_order": "none"}, "structure": {"cell": {"a": 5.897}, "sites": [["Na", "4a", 0, 0, 0], ["Br", "4b", 0.5, 0.5, 0.5]], "relaxed_in": "PBE+D3", "starting_structure": "a measured one from the Crystallography Open Database", "before_relaxation": {"space_group": "Fm-3m", "cell": {"a": 5.974}, "sites": [["Na", "4a", 0, 0, 0], ["Br", "4b", 0.5, 0.5, 0.5]]}}, "measured": ["Measured at 305 K: a = 5.974 Å (Deshpande, Acta Crystallographica, 1961; COD 9007464). The relaxed volume is 3.8% smaller."], "notes_on_the_results": {"notes": ["Relaxed NaBr: space group Fm-3m, 2 atoms in the primitive cell, 25.64 Å³ per atom, 3.33 g/cm³", "Neighbours: Na has 6 Br at 2.95 Å [NaBr₆ octahedron]. Br has 6 Na at 2.95 Å.", "Formation energy: −1.631 eV per atom, from bcc Na (space group Im-3m) and solid Br₂ (space group Cmce).", "Magnetism: no moments survive from a start with parallel spins.", "Band gap (PBE+D3): 4.27 eV, direct, at Γ."]}, "run_times": {"this_calculation": ["PBE+D3 single point, 2 runs (2 atoms): 1 s (6×6×6 k-mesh, spin-polarised) and 2 s (9×9×9 k-mesh) on 4 vCPUs (Intel Xeon).", "PBE+D3 relaxation (2 atoms, 6×6×6 k-mesh, 4 steps): 4 s on 4 vCPUs (Intel Xeon).", "PBE+D3 single point with band energies, 2 runs (2 atoms, 6×6×6 k-mesh): 1 s (bands at 45 k-points) and 1 s (bands at 2 k-points) on 4 vCPUs (Intel Xeon).", "s-dftd3, D3 dispersion energies at several volumes (2 atoms): 1 s on 4 vCPUs (AMD EPYC).", "Together these used 40 vCPU-seconds."]}}